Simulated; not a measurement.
{"material": "amorphous Si₇₂Ca₁₆P₆Ti₆ oxide", "family": "silicate glasses and oxynitrides", "design": {"base": "Si", "second": "Ti", "second_percent": 6, "third": "P", "third_percent": 6, "fourth": "Ca", "fourth_percent": 16, "nitrogen": 0}, "nominal_atomic_percent": {"Ca": 5.57, "O": 65.16, "P": 2.09, "Si": 25.09, "Ti": 2.09}, "method": "One cell of this glass, which learned potentials quenched from the melt and DFT then relaxed. One cell's values scatter about the glass's. Springs kept the hot anions from pairing. So fast a quench leaves more disorder than a real glass has, and the composition may really crystallise or unmix. VASP then calculated the cells in r²SCAN+rVV10 at one k-point, without spin. A cell counts as relaxed if no force is over 0.15 eV/Å. A learned potential proposes how the ions follow a strain or a field, and directions in which it slides are pinned. That can leave one cell's modulus a fifth too high. The moduli are Voigt's averages, an upper bound. Neighbours are counted within 1.32 times the cation's usual distance to its three nearest anions, and their means are over the cations. The mean bond length averages each kind of bond's median. The formation energy is from the elements' crystals and molecules, whose runs had their own cutoff and k-meshes, with no correction. The electrons' responses are plain r²SCAN's. The spectrum is of independent electrons on a finer mesh, with the empty bands raised by HSE06's shift. Tauc's line is fitted where α is 30,000 to 200,000 per cm, and no gap is given where it ends well below the cells' lowest transitions. The index is at 633 nm, from ε∞ in a finite field, with that spectrum's dispersion.", "check_against_measurements": {"summary": "Against measurements on dense films and bulk glasses of oxides and oxynitrides, this method's mean error, and its root-mean-square error in a change, were: density 1% low and 5% (45 cases); Young's modulus 18% low and 21% (29 cases); index 1% high and 3% (34 cases); dielectric constant κ 3% low and 37% (76 cases); Tauc gap 13% low and 23% (31 cases, and 1 with no value). Over amorphous materials of all sorts, they were 1% high and 2% for 50 bond lengths, and 1% high and 13% for 53 coordination numbers. No formation energy or thermal conductivity was compared.", "properties": {"density": {"bar": "met", "least_change_taken_as_resolved": "12%"}, "Young's modulus": {"bar": "missed, with an error in a change of 21% (23% among films), against a bar of 11% and 64% for predicting no change", "least_change_taken_as_resolved": "26%"}, "refractive index": {"bar": "missed, with an error in a change of 4.1% among films, against a bar of 3.5% and 19% for predicting no change", "least_change_taken_as_resolved": "7%"}, "dielectric constant κ": {"bar": "missed, with an error in a change of 37% (45% among films), against a bar of 15% and 90% for predicting no change", "least_change_taken_as_resolved": "57%"}, "Tauc gap": {"bar": "missed, with an error in a change of 23%, against a bar of 9% and 39% for predicting no change", "least_change_taken_as_resolved": "26%"}, "mean bond length": {"bar": "missed, with an error in a change of 2.7% among films, against a bar of 2% and 22% for predicting no change", "least_change_taken_as_resolved": "4%"}, "mean coordination number": {"bar": "missed, with an error in a change of 13% (15% among films), against a bar of 10% and 69% for predicting no change", "least_change_taken_as_resolved": "17%"}}}, "atoms_in_the_cell": {"Ca": 6, "O": 65, "P": 2, "Si": 25, "Ti": 2}, "density_g_per_cm3": 2.51, "youngs_modulus_gpa": 64.289, "mean_coordination": 4.286, "mean_bond_length_angstrom": 1.79, "formation_energy_ev_per_atom": -2.998, "static_dielectric_constant": 5.825, "refractive_index": 1.568, "bulk_modulus_gpa": 43.369, "shear_modulus_gpa": 25.655, "electronic_dielectric_constant": 2.42, "hse06_gap_between_levels_at_gamma_ev": 4.203, "failures": [], "structure_from_the_learned_potential": {"cubic_cell_side_angstrom": 11.22, "positions_angstrom": {"Ca": [[4.907, 3.351, 0.899], [1.944, 4.829, 10.596], [2.464, 4.449, 7.218], [10.135, 1.917, 9.612], [0.6, 6.572, 5.365], [10.531, 11.066, 6.861]], "O": [[6.857, 9.294, 0.874], [3.994, 8.531, 4.323], [10.984, 0.145, 3.365], [4.321, 2.278, 7.48], [4.893, 10.715, 9.785], [8.603, 11.189, 1.233], [3.08, 1.411, 9.789], [4.426, 9.589, 1.944], [4.527, 11.034, 4.294], [9.702, 7.161, 1.109], [7.94, 2.415, 0.761], [6.676, 3.391, 7.602], [2.949, 7.41, 2.16], [8.728, 8.87, 2.71], [5.534, 0.661, 0.838], [5.85, 8.709, 8.404], [8.883, 1.293, 7.837], [5.978, 9.516, 5.895], [0.51, 4.076, 6.223], [6.554, 4.532, 0.198], [10.307, 1.655, 0.637], [6.886, 10.744, 3.07], [8.024, 5.708, 5.678], [5.458, 2.175, 2.979], [9.323, 3.686, 7.125], [8.387, 3.487, 9.637], [3.432, 9.891, 6.473], [3.24, 8.811, 8.738], [1.229, 11.209, 10.782], [7.09, 4.017, 3.901], [9.244, 4.777, 0.485], [10.216, 6.392, 10.005], [2.777, 3.561, 3.109], [4.732, 8.355, 10.763], [1.443, 10.569, 8.16], [5.477, 7.163, 1.651], [6.288, 0.708, 7.674], [7.736, 7.842, 6.8], [4.468, 5.469, 3.182], [5.428, 2.146, 9.971], [7.961, 5.613, 8.224], [8.004, 10.098, 7.678], [8.37, 6.192, 3.101], [1.015, 10.629, 5.463], [2.6, 5.438, 5.149], [10.675, 7.344, 3.715], [10.329, 1.942, 5.259], [2.212, 0.971, 3.476], [6.286, 1.967, 5.46], [10.137, 6.784, 7.16], [1.273, 8.146, 7.097], [1.919, 9.674, 3.069], [0.338, 2.685, 2.957], [7.372, 0.365, 9.947], [10.398, 10.949, 9.171], [3.535, 3.973, 9.229], [9.696, 4.28, 4.496], [0.367, 5.539, 0.749], [9.066, 1.81, 2.868], [4.6, 3.746, 4.988], [0.526, 8.687, 9.737], [1.377, 5.933, 8.665], [3.68, 5.252, 0.715], [2.284, 2.053, 1.049], [0.91, 2.709, 10.11]], "P": [[10.255, 5.98, 0.257], [9.027, 1.46, 1.338]], "Si": [[2.301, 9.339, 7.496], [3.497, 4.619, 4.145], [4.11, 6.279, 1.83], [3.251, 8.803, 2.903], [8.545, 6.496, 6.99], [8.072, 4.006, 8.11], [4.654, 9.172, 9.377], [5.831, 0.614, 10.462], [5.89, 3.023, 4.309], [8.285, 5.065, 4.242], [0.573, 10.301, 9.57], [1.778, 1.534, 10.75], [10.308, 3.535, 5.832], [5.886, 2.106, 7.016], [7.735, 0.342, 8.333], [4.5, 9.748, 5.293], [7.827, 9.96, 1.993], [4.058, 2.494, 9.101], [7.954, 3.931, 11.18], [9.452, 7.385, 2.741], [1.883, 2.314, 2.633], [6.835, 9.069, 7.192], [1.258, 10.899, 3.937], [5.409, 8.598, 0.965], [10.511, 1.665, 3.651]], "Ti": [[0.206, 7.198, 8.615], [5.322, 0.295, 2.716]]}}, "structure_relaxed_by_dft": {"cubic_cell_side_angstrom": 11.229, "positions_angstrom": {"Ca": [[4.908, 3.354, 0.888], [1.934, 4.82, 10.608], [2.466, 4.451, 7.227], [10.134, 1.902, 9.632], [0.598, 6.565, 5.375], [10.554, 11.077, 6.863]], "O": [[6.865, 9.308, 0.885], [3.992, 8.538, 4.319], [10.995, 0.159, 3.35], [4.33, 2.28, 7.478], [4.905, 10.73, 9.768], [8.6, 11.218, 1.245], [3.078, 1.401, 9.785], [4.434, 9.604, 1.95], [4.53, 11.048, 4.297], [9.741, 7.156, 1.124], [7.957, 2.424, 0.762], [6.686, 3.396, 7.61], [2.949, 7.425, 2.143], [8.745, 8.885, 2.706], [5.547, 0.655, 0.838], [5.85, 8.699, 8.41], [8.899, 1.291, 7.836], [5.973, 9.52, 5.904], [0.505, 4.092, 6.235], [6.55, 4.533, 0.195], [10.318, 1.655, 0.647], [6.89, 10.762, 3.082], [8.039, 5.704, 5.693], [5.463, 2.177, 2.976], [9.328, 3.688, 7.13], [8.399, 3.485, 9.649], [3.42, 9.895, 6.468], [3.238, 8.824, 8.745], [1.231, 11.21, 10.793], [7.1, 4.025, 3.899], [9.239, 4.791, 0.489], [10.256, 6.384, 10.037], [2.792, 3.559, 3.112], [4.735, 8.381, 10.777], [1.435, 10.576, 8.166], [5.478, 7.168, 1.648], [6.302, 0.717, 7.682], [7.743, 7.846, 6.802], [4.457, 5.487, 3.185], [5.425, 2.147, 9.977], [7.971, 5.618, 8.24], [7.998, 10.1, 7.692], [8.384, 6.206, 3.11], [1.01, 10.638, 5.456], [2.597, 5.435, 5.158], [10.684, 7.364, 3.739], [10.344, 1.95, 5.263], [2.213, 0.975, 3.469], [6.307, 1.973, 5.46], [10.145, 6.782, 7.181], [1.263, 8.151, 7.107], [1.919, 9.691, 3.061], [0.343, 2.7, 2.959], [7.385, 0.379, 9.955], [10.401, 10.946, 9.18], [3.521, 3.961, 9.241], [9.706, 4.283, 4.498], [0.362, 5.496, 0.776], [9.074, 1.822, 2.871], [4.612, 3.753, 4.986], [0.533, 8.684, 9.739], [1.381, 5.929, 8.666], [3.674, 5.251, 0.714], [2.28, 2.065, 1.04], [0.902, 2.696, 10.1]], "P": [[10.273, 5.967, 0.277], [9.036, 1.471, 1.345]], "Si": [[2.296, 9.346, 7.501], [3.501, 4.622, 4.15], [4.107, 6.287, 1.825], [3.25, 8.816, 2.896], [8.548, 6.501, 7.003], [8.082, 4.008, 8.122], [4.658, 9.181, 9.381], [5.837, 0.614, 10.468], [5.902, 3.025, 4.305], [8.294, 5.073, 4.247], [0.569, 10.302, 9.58], [1.778, 1.526, 10.753], [10.313, 3.539, 5.839], [5.898, 2.111, 7.015], [7.747, 0.341, 8.338], [4.497, 9.756, 5.293], [7.834, 9.98, 2.003], [4.057, 2.485, 9.1], [7.956, 3.938, 11.187], [9.468, 7.398, 2.751], [1.888, 2.322, 2.628], [6.835, 9.07, 7.198], [1.255, 10.913, 3.928], [5.415, 8.611, 0.971], [10.522, 1.678, 3.65]], "Ti": [[0.204, 7.194, 8.627], [5.324, 0.3, 2.719]]}}, "run_times": ["melt and quench on the learned potential PET-MAD-S 1.6 (with VASP's single points, to correct its pressure), 6 runs (98 to 101 atoms): 3,796 to 10,063 s each on 4 vCPUs (AMD EPYC, Intel Xeon).", "r²SCAN+rVV10 relaxation in VASP, 6 runs (98 to 101 atoms): 311 to 2,233 s each on 16 vCPUs (AMD EPYC, Intel Xeon).", "r²SCAN response to a field in VASP, 4 runs (98 to 100 atoms): 939 to 2,693 s each on 16 vCPUs (AMD EPYC, Intel Xeon).", "r²SCAN response to a field in VASP (again, by damped steps, as the Born charges had missed their sum rule), 3 runs (98 to 100 atoms): 1,692 to 2,466 s each on 16 vCPUs (AMD EPYC, Intel Xeon).", "r²SCAN+rVV10 force constants in VASP, 4 runs (98 to 100 atoms): 541 to 4,553 s each on 16 vCPUs (AMD EPYC, Intel Xeon).", "r²SCAN+rVV10 elastic constants in VASP, 6 runs (98 to 101 atoms): 976 to 1,575 s each on 16 vCPUs (AMD EPYC, Intel Xeon).", "HSE06 levels in VASP, 4 runs (98 to 100 atoms): 145 to 193 s each on 16 vCPUs (AMD EPYC, Intel Xeon).", "r²SCAN optical spectrum in VASP, 4 runs (98 to 100 atoms): 462 to 857 s each on 16 vCPUs (AMD EPYC, Intel Xeon)."]}